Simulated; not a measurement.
{"material": "amorphous SiO₂/largely crystalline HfO₂ with an oxide layer of 75% B and 25% Nb", "family": "dipole layers between amorphous silica and largely crystalline hafnia", "design": {"dopant": "Nb", "codopant": "B", "share": 75}, "added_cations_1e14_per_cm2": {"B": 5.44, "Nb": 1.81}, "method": "Learned potentials made this structure. NEP89 quenched the two films, and PET-MAD relaxed them, and then, with every mass set to 25 u, melted the middle of the stack at 5000 K, held it at 3200 K for 4.5 ps, cooled it to 1400 K in 9 ps and then to 100 K, and relaxed it. r²SCAN at 500 eV (PAW, Γ point, dipole correction) then relaxed it for up to 12 steps, towards 0.12 eV/Å. Atoms tagged 0 stayed where the potentials put them, and those tagged 2 moved as one body. The undoped stacks' and crystalline oxides' values were calculated beforehand in the DFT code, with the same PAW files. A threshold shift is the vacuum step of a blank, which is the same stack with a layer of HfO₂, less this stack's.", "check_against_measurements": "This method missed its check: for six elements, differences between mean shifts were 0.32 V off, where 0.25 was allowed and predicting no change gives 0.44. That supports a large change's direction, and not its size. The other quantities are unchecked. No measured shift was compared for B. No measured shift was compared for Nb.", "limits": "There is no silicon channel, gate metal or fixed charge, and the layer was put at the interface by hand. The potentials have no explicit long-range electrostatics. PET-MAD's energies favour large dipoles more than r²SCAN's do, so it probably exaggerates differences between layers. The slab's free faces can set its gap. The melt's height is fixed by an assumed volume for each oxide, which the added thickness mostly repeats.", "note": "This is one small glass. Its step scatters from glass to glass by 0.6 to 1.2 V, depending on the layer, so only the mean of many is a prediction. A state's shares are as the DFT code divides it among the atoms, and another division would give other shares.", "zero_of_the_shifts": "The blank only adds HfO₂ to HfO₂, which should shift nothing, yet its vacuum step lies 0.26 ± 0.05 V from that of the stack with no layer, for an unknown cause. So the zero of these shifts is unsure by about that much, and those from the blank were mostly more negative than the measured ones. This layer's mean shift is negative from the blank and positive from the stack with no layer, so the calculation doesn't show which way it moves a threshold.", "threshold_shift_of_all_cells_V": {"mean": -0.099, "standard_error": 0.079, "cells": 126, "mean_from_the_stack_with_no_layer": 0.168}, "r2SCAN": {"vacuum_step_hafnia_less_silica_eV": -1.654, "slab_gap_eV": 3.846, "highest_filled_state_shares": {"O": 0.95, "Si": 0.0, "Hf": 0.05, "B": 0.0, "Nb": 0.0}, "lowest_empty_state_shares": {"O": 0.31, "Si": 0.0, "Hf": 0.08, "B": 0.01, "Nb": 0.6}, "threshold_shift_V": 0.679, "largest_force_left_eV_per_angstrom": 0.096, "dopants": {"B": {"effective_coordination_number": 3.14, "oxygen_bond_angstrom": 1.392, "share_of_its_oxygens_on_Si": 0.17, "share_of_its_oxygens_on_Hf": 0.61}, "Nb": {"effective_coordination_number": 4.04, "oxygen_bond_angstrom": 1.872, "share_of_its_oxygens_on_Si": 0.0, "share_of_its_oxygens_on_Hf": 0.62}}, "Si_O_Si_bridges": 45, "oxygens_on_one_Si": 6, "O_O_bonds": 0}, "structure_from_the_learned_potentials": {"cell_angstrom": [10.5, 10.5, 29.0], "elements": "O O O O O O Si O Si Si Si O O O O O Si Si Si O O O O O O Si Si Si O O O Si O O O O Si O O O O Si O O O O Si Si O O Si Si O O Si O O O O O Si Si Si Si O O O Si O O O Si O O Hf O O Hf O Hf O O O Hf O Hf O O O O Hf O Hf Hf Hf Hf O O O O O O Hf O O O Hf O Hf O O O O Hf O O Hf Hf O O O Hf O O Hf O Hf O O O Hf Hf O O O Hf Hf O O O O Hf O O O B Nb O B Nb O O O O O B O O O B O O B B O O", "tags": "1011100110110100010100100110001000010111100100001000111100111110010101012111221222212211122121112112112221111211222212122112211221112212211122211111111111111111111111", "positions_angstrom": [[7.801, 2.221, 10.236], [5.072, 6.774, 6.476], [5.69, 5.725, 9.87], [8.065, 4.238, 11.742], [0.601, 8.362, 12.009], [7.881, 7.636, 6.139], [1.552, 8.604, 6.482], [7.044, 7.998, 10.736], [4.084, 5.785, 9.789], [4.148, 9.952, 6.314], [7.391, 9.568, 10.799], [3.912, 7.296, 10.446], [2.979, 3.093, 6.384], [2.774, 3.96, 13.34], [3.766, 5.393, 8.206], [9.77, 1.144, 8.571], [4.413, 2.364, 6.615], [4.184, 7.719, 12.029], [8.202, 1.289, 8.975], [3.313, 4.796, 10.829], [1.189, 4.68, 7.965], [5.832, 3.13, 6.307], [0.491, 0.473, 12.386], [2.469, 7.542, 7.346], [9.342, 5.638, 5.418], [0.425, 6.864, 11.454], [4.462, 0.059, 11.641], [9.357, 4.074, 5.865], [6.7, 7.83, 8.331], [0.802, 9.751, 7.345], [0.918, 6.754, 9.884], [0.252, 5.694, 8.826], [4.373, 0.968, 5.767], [9.897, 6.681, 7.826], [2.63, 5.498, 5.883], [8.039, 5.884, 9.536], [3.447, 0.871, 8.768], [9.117, 1.904, 12.507], [0.486, 9.918, 9.969], [6.592, 2.342, 12.796], [9.374, 6.462, 11.634], [7.42, 2.819, 6.587], [1.883, 1.278, 8.585], [10.174, 5.586, 16.647], [0.444, 3.66, 5.777], [4.423, 2.023, 8.203], [1.805, 4.212, 6.509], [0.62, 0.262, 8.584], [6.073, 10.288, 11.441], [3.784, 10.035, 7.907], [9.432, 7.019, 6.286], [6.34, 7.835, 6.753], [3.606, 9.237, 12.048], [10.058, 4.599, 9.852], [6.805, 6.875, 9.615], [5.586, 7.903, 12.818], [8.34, 2.939, 5.179], [7.462, 1.465, 7.52], [6.553, 6.763, 15.264], [3.795, 0.664, 10.316], [5.564, 1.589, 13.834], [8.849, 5.216, 10.745], [2.72, 5.204, 12.308], [3.541, 6.37, 6.931], [8.438, 3.956, 7.263], [7.679, 10.291, 9.385], [2.795, 9.296, 5.609], [7.852, 2.64, 11.832], [5.598, 9.187, 6.189], [8.8, 9.701, 11.619], [0.24, 7.899, 5.742], [10.432, 9.74, 11.485], [7.888, 3.137, 21.803], [4.203, 8.334, 15.532], [2.796, 6.448, 19.707], [6.167, 8.34, 19.532], [7.887, 10.138, 21.804], [4.049, 1.383, 22.3], [7.399, 2.181, 15.653], [1.383, 6.632, 23.395], [7.931, 1.385, 23.76], [10.415, 6.634, 22.001], [10.414, 3.134, 22.003], [7.398, 6.589, 19.731], [2.678, 4.883, 23.771], [1.384, 3.132, 23.396], [3.725, 8.383, 20.221], [3.527, 6.49, 12.878], [1.782, 6.275, 18.027], [7.931, 4.884, 23.758], [6.638, 3.132, 23.39], [4.198, 7.358, 18.261], [9.301, 4.883, 22.288], [2.564, 3.123, 19.666], [5.219, 1.258, 18.542], [7.762, 3.244, 19.619], [0.237, 1.383, 23.816], [0.968, 8.659, 19.715], [6.967, 0.107, 17.79], [5.491, 1.382, 23.821], [7.571, 4.424, 16.309], [9.459, 6.878, 14.939], [1.384, 10.132, 23.396], [0.237, 4.884, 23.817], [2.637, 6.636, 21.814], [9.084, 5.054, 20.018], [0.099, 4.793, 18.482], [9.31, 3.172, 18.293], [5.889, 8.566, 14.628], [10.414, 10.132, 22.005], [1.318, 6.993, 15.488], [3.847, 1.398, 20.119], [5.162, 10.132, 22.008], [6.638, 6.631, 23.389], [2.678, 1.386, 23.773], [5.49, 8.381, 23.821], [3.078, 6.963, 16.466], [9.301, 1.383, 22.288], [3.847, 4.818, 20.124], [2.636, 3.137, 21.813], [7.888, 6.636, 21.803], [0.09, 1.39, 18.309], [8.06, 6.861, 17.857], [2.679, 8.385, 23.77], [4.05, 8.382, 22.299], [4.415, 9.856, 18.565], [3.421, 3.278, 16.03], [5.491, 4.882, 23.821], [7.93, 8.384, 23.758], [4.342, 1.092, 12.874], [2.461, 10.223, 19.593], [7.816, 10.233, 19.699], [0.236, 8.381, 23.818], [5.162, 3.132, 22.008], [1.291, 1.466, 20.017], [6.638, 10.131, 23.39], [9.302, 8.382, 22.288], [9.658, 9.913, 18.684], [6.56, 4.875, 19.665], [1.684, 0.238, 17.881], [5.162, 6.632, 22.007], [4.049, 4.882, 22.3], [2.636, 10.139, 21.814], [3.858, 2.636, 17.901], [6.634, 2.807, 17.815], [0.087, 6.507, 15.663], [7.854, 0.323, 16.105], [1.827, 2.66, 15.036], [7.206, 3.139, 16.59], [8.067, 6.225, 16.106], [1.353, 4.815, 20.042], [9.031, 1.359, 20.071], [9.046, 8.313, 20.143], [0.774, 2.761, 12.89], [1.309, 3.193, 17.987], [10.169, 8.904, 19.466], [7.758, 9.073, 15.522], [3.696, 5.178, 16.063], [6.204, 0.228, 14.534], [1.772, 3.077, 13.753], [4.87, 2.51, 14.977], [6.539, 1.396, 19.992], [4.743, 8.475, 19.078], [10.46, 1.706, 12.615], [1.2, 5.711, 12.263], [9.555, 0.781, 16.519]]}, "structure_after_r2SCAN": {"cell_angstrom": [10.5, 10.5, 29.0], "elements": "O O O O O O Si O Si Si Si O O O O O Si Si Si O O O O O O Si Si Si O O O Si O O O O Si O O O O Si O O O O Si Si O O Si Si O O Si O O O O O Si Si Si Si O O O Si O O O Si O O Hf O O Hf O Hf O O O Hf O Hf O O O O Hf O Hf Hf Hf Hf O O O O O O Hf O O O Hf O Hf O O O O Hf O O Hf Hf O O O Hf O O Hf O Hf O O O Hf Hf O O O Hf Hf O O O O Hf O O O B Nb O B Nb O O O O O B O O O B O O B B O O", "tags": "1011100110110100010100100110001000010111100100001000111100111110010101012111221222212211122121112112112221111211222212122112211221112212211122211111111111111111111111", "positions_angstrom": [[7.827, 2.256, 10.198], [5.072, 6.774, 6.476], [5.741, 5.716, 9.835], [8.103, 4.264, 11.743], [0.656, 8.364, 12.0], [7.881, 7.636, 6.139], [1.552, 8.604, 6.482], [7.191, 7.979, 10.693], [4.134, 5.775, 9.776], [4.148, 9.952, 6.314], [7.46, 9.555, 10.772], [3.969, 7.285, 10.431], [2.979, 3.093, 6.384], [2.908, 3.956, 13.345], [3.766, 5.393, 8.206], [9.77, 1.144, 8.571], [4.413, 2.364, 6.615], [4.308, 7.692, 12.01], [8.202, 1.289, 8.975], [3.39, 4.78, 10.825], [1.189, 4.68, 7.965], [5.832, 3.13, 6.307], [0.564, 0.457, 12.394], [2.469, 7.542, 7.346], [9.342, 5.638, 5.418], [0.503, 6.858, 11.461], [4.521, 0.033, 11.625], [9.357, 4.074, 5.865], [6.7, 7.83, 8.331], [0.802, 9.751, 7.345], [0.945, 6.742, 9.878], [0.252, 5.694, 8.826], [4.373, 0.968, 5.767], [9.897, 6.681, 7.826], [2.63, 5.498, 5.883], [8.093, 5.87, 9.524], [3.447, 0.871, 8.768], [9.26, 1.964, 12.394], [0.504, 9.916, 9.964], [6.698, 2.316, 12.706], [9.455, 6.443, 11.649], [7.42, 2.819, 6.587], [1.883, 1.278, 8.585], [10.915, 5.596, 16.262], [0.444, 3.66, 5.777], [4.423, 2.023, 8.203], [1.805, 4.212, 6.509], [0.62, 0.262, 8.584], [6.122, 10.247, 11.386], [3.784, 10.035, 7.907], [9.432, 7.019, 6.286], [6.34, 7.835, 6.753], [3.708, 9.197, 12.058], [10.094, 4.586, 9.861], [6.861, 6.862, 9.596], [5.764, 7.84, 12.696], [8.34, 2.939, 5.179], [7.462, 1.465, 7.52], [7.164, 6.813, 15.07], [3.809, 0.65, 10.321], [5.766, 1.506, 13.772], [8.896, 5.226, 10.747], [2.835, 5.199, 12.313], [3.541, 6.37, 6.931], [8.438, 3.956, 7.263], [7.722, 10.283, 9.364], [2.795, 9.296, 5.609], [7.951, 2.663, 11.784], [5.598, 9.187, 6.189], [8.846, 9.724, 11.63], [0.24, 7.899, 5.742], [10.485, 9.74, 11.488], [8.677, 3.265, 21.484], [4.792, 8.428, 15.354], [3.537, 6.59, 19.404], [6.9, 8.386, 19.18], [8.677, 10.266, 21.485], [4.838, 1.511, 21.982], [7.923, 2.186, 15.323], [2.173, 6.76, 23.077], [8.721, 1.513, 23.442], [11.205, 6.762, 21.683], [11.204, 3.262, 21.685], [8.158, 6.694, 19.416], [3.468, 5.011, 23.453], [2.174, 3.26, 23.077], [4.497, 8.513, 19.911], [3.69, 6.458, 12.871], [2.392, 6.507, 17.773], [8.72, 5.013, 23.44], [7.428, 3.26, 23.071], [4.887, 7.442, 17.957], [10.091, 5.012, 21.969], [3.352, 3.253, 19.365], [5.983, 1.374, 18.215], [8.562, 3.354, 19.294], [1.027, 1.511, 23.497], [1.765, 8.812, 19.422], [7.726, 0.169, 17.485], [6.281, 1.51, 23.502], [8.349, 4.424, 15.91], [10.1, 6.912, 14.601], [2.174, 10.26, 23.077], [1.026, 5.012, 23.499], [3.427, 6.764, 21.495], [9.87, 5.172, 19.696], [0.848, 4.938, 18.145], [10.133, 3.269, 17.978], [6.413, 8.577, 14.382], [11.203, 10.26, 21.686], [1.948, 7.127, 15.158], [4.63, 1.498, 19.826], [5.952, 10.261, 21.69], [7.427, 6.76, 23.07], [3.468, 1.514, 23.454], [6.28, 8.51, 23.502], [3.659, 7.017, 16.183], [10.091, 1.511, 21.97], [4.612, 4.97, 19.82], [3.426, 3.265, 21.494], [8.678, 6.765, 21.484], [0.886, 1.487, 17.879], [8.84, 6.868, 17.532], [3.468, 8.513, 23.451], [4.84, 8.51, 21.98], [5.184, 9.963, 18.24], [3.73, 3.306, 15.946], [6.28, 5.011, 23.502], [8.72, 8.512, 23.439], [4.476, 1.04, 12.882], [3.254, 10.356, 19.259], [8.612, 10.39, 19.376], [1.026, 8.51, 23.499], [5.952, 3.261, 21.69], [2.054, 1.6, 19.622], [7.428, 10.26, 23.072], [10.091, 8.511, 21.969], [10.478, 10.069, 18.38], [7.35, 4.976, 19.374], [2.51, 0.371, 17.51], [5.952, 6.76, 21.688], [4.838, 5.01, 21.981], [3.426, 10.267, 21.495], [4.626, 2.795, 17.709], [7.43, 2.906, 17.522], [0.752, 6.564, 15.31], [8.503, 0.367, 15.745], [2.136, 2.502, 14.995], [7.898, 3.182, 16.246], [8.736, 6.255, 15.774], [2.122, 4.909, 19.693], [9.801, 1.495, 19.759], [9.842, 8.448, 19.81], [0.915, 2.736, 12.936], [2.149, 3.367, 17.581], [10.968, 9.051, 19.16], [8.391, 9.152, 15.104], [4.148, 5.185, 15.829], [6.556, 0.194, 14.369], [1.964, 3.002, 13.759], [5.182, 2.392, 14.981], [7.31, 1.506, 19.666], [5.486, 8.564, 18.75], [10.588, 1.72, 12.587], [1.326, 5.741, 12.273], [10.194, 0.842, 16.194]]}, "run_times": ["melt and quench of 2 cells with the learned potential PET-MAD, 64 runs (166 atoms): 2,622 to 7,358 s each on 4 vCPUs (AMD EPYC, Intel Xeon).", "r²SCAN relaxation, 128 runs (166 atoms): 108 to 1,376 s each on 16 vCPUs (AMD EPYC, Intel Xeon).", "HSE06 single point, 4 runs (166 atoms): 600 to 848 s each on 16 vCPUs (AMD EPYC, Intel Xeon)."]}